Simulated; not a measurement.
{"formula": "ScNbO4", "space_group": "I4_1/a", "property": "refractive index and optical absorption", "method": {"name": "r²SCAN by independent particles, moved to HSE06's gap, without excitons, local fields, phonons or spin–orbit coupling", "program": "dft", "known_error": "In our tests on 54 crystals with direct gaps over 1.2 eV, it missed the refractive index measured below the gap by 3% on average, while Abbe numbers were about a quarter too high, and absorption near the edge was often only half the measured."}, "notes": ["The onsets share the error of HSE06's gap. In our tests on 35 oxides of early transition metals to which it gave over 4 eV, HSE06's gap was always wider than the measured one, mostly an edge of absorption, by 1.0 eV on average.", "Coordinates of k are in the reciprocal axes of the conventional cell.", "The remaining notes are on the crystal's structure and ground state.", "In a wide-gap oxide of Ti, V, Nb, Ta, Mo or W, the gap in r²SCAN is typically 0 to 15% below the measured edge of absorption, by our tests."], "values": {"refractive_index_at_long_wavelengths": 2.21, "electronic_permittivity": 4.9, "refractive_index_at_589_nm": 2.27, "refractive_index_at_589_nm_by_polarisation": {"across c": 2.31, "along c": 2.17}, "birefringence_at_long_wavelengths": 0.13, "birefringence_at_589_nm": 0.142, "abbe_number": 32, "onset_of_direct_absorption_at_1_per_μm_eV": 5.23, "onset_above_band_gap_eV": 0.28, "onset_of_direct_absorption_at_10_per_μm_eV": 5.34, "direct_absorption_at_589_nm_per_μm": 0, "efficiency_of_an_ideal_solar_cell_0.5_μm_thick_by_direct_absorption_percent": 0.0}, "structure": {"origin_choice": 2, "cell": {"a": 4.997, "c": 10.503}, "sites": [["Sc", "4a", 0, 0.25, 0.125], ["Nb", "4b", 0, 0.25, 0.625], ["O", "16f", 0.2002, 0.0056, 0.2838]], "relaxed_in": "r²SCAN", "starting_structure": "a guess, made by putting other elements into another crystal's structure, and relaxing or resizing it with learned potentials"}, "ground_state": {"method": "r²SCAN", "program": "dft", "energy_above_hull_meV_per_atom": 30, "magnetic_order": "none"}, "notes_on_the_results": {"notes": ["Every transition is moved up by 1.14 eV, which makes the least direct gap 5.23 eV, as in HSE06. The band gap in HSE06 is 4.95 eV, and without phonons nothing is absorbed between the two.", "The transition across r²SCAN's least direct gap, at a point near k = (0, 0, 0.78), is weak: its Kane energy 2|p|²/m is 0.69 eV, as a mean over polarisations (1.0 across c and 0.00 along c). That is summed over the 2 transitions within about 0.03 eV of the lowest. The first transition at that point whose mean Kane energy is 1 eV or more lies 0.42 eV higher.", "The polarisations' onsets lie close together: their spread, from where one reaches 1 per μm to where all do, is 0.05 eV.", "Up to 12 eV, the mean ε₂, smoothed, has peaks of 5.7 at 6.3 eV and 8.3 at 7.8 eV.", "The remaining notes are on the crystal's structure and ground state.", "The crystal lies 30 meV per atom above another structure of this formula, one from the Materials Project in space group P2/c."]}, "run_times": {"this_property": ["HSE06 single point with band energies (12 atoms, 4×4×4 k-mesh, bands at 6 k-points): 20 s on 16 vCPUs (AMD EPYC).", "r²SCAN single point with independent-particle optics, 2 runs (12 atoms, 128 k-points): 15 s (1 k-point for the optics, 40 empty bands) and 2.8 min (52 empty bands) on 4 vCPUs (AMD EPYC).", "Together these used 17 vCPU-minutes."]}}